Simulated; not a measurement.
{"formula": "AgRhF6", "space_group": "Fm-3m", "property": "magnetic ordering temperature, exchange couplings and magnons", "method": {"name": "r²SCAN fit to collinear orders' energies, with a classical Monte Carlo", "program": "The DFT code and UppASD 6.0.2", "known_error": "On insulators in our tests, it came within a quarter of the measured ordering temperature for 8 of 17, and was mostly too high."}, "notes": ["These values belong to the calculated collinear order, which may well not be the real one, and another order would have others.", "The couplings are from the energies of collinear orders, with the relaxed crystal held. 10 runs were made, in cells of up to 32 atoms. The k-meshes have 32 to 64 points. The order's distortion, which is averaged out of the structure, is left out of these runs too. It lowers the calculated order, so the model can understate that order's stability and its ordering temperature.", "The Curie–Weiss temperature is much rougher than an ordering temperature, and can have the wrong sign where couplings compete.", "With the same couplings, quantum spins S would have mean-field and Curie–Weiss temperatures (S + 1)/S times as large as these classical ones.", "The remaining notes are on the crystal's structure and ground state.", "r²SCAN can choose the wrong magnetic order, or give one to a crystal that really has none."], "caution": "Some of these results are doubtful; see the notes after them.", "structure": {"cell": {"a": 8.369}, "sites": [["Ag", "4a", 0, 0, 0], ["Rh", "4b", 0.5, 0.5, 0.5], ["F", "24e", 0.2746, 0, 0]], "relaxed_in": "r²SCAN", "starting_structure": "a calculated one from the Open Quantum Materials Database"}, "values": {"curie_temperature_K": null}, "ground_state": {"method": "r²SCAN", "program": "dft", "energy_above_hull_meV_per_atom": 63, "magnetic_order": "ferromagnetic", "kind_of_order_is_decided_in_this_method": false}, "notes_on_the_results": {"notes": ["Those differ slightly, which adds to the error of any difference between the runs, and can by itself fail a check.", "The fit is too poor for any of the figures below to be given as a value. Such a misfit comes from couplings of more than two spins, from orbitals that are filled differently in different orders, or from longer couplings than could be fitted.", "They are fitted to E = −Σ J e·e over pairs of unit vectors, so a positive J favours parallel spins. There are 2 couplings, out to 8.4 Å, which take in those of longer bonds. Of the couplings, 1 is too small to tell from none, and taken as none. The fit misses the energies by 31 meV per spin, where those energies span 80 meV per spin. The spins are Rh 2.0 μB, by the orders' net moments.", "The chief couplings in meV, each with the first atom's number of such neighbours: Rh–Rh +5.33 (6 at 8.37 Å).", "All of one atom's couplings add up to: Rh +32.0 meV.", "In the model this order is stable against every small turn, so no spiral, canting or other order lies lower.", "In a classical Monte Carlo (UppASD) it orders at 91 K, against 124 K in mean field. The order's stiffness depends on distant couplings, which stand in for all longer ones, so the Monte Carlo's figure is rough. The Curie–Weiss temperature is +124 K for these classical spins.", "Magnons, by UppASD's linear spin-wave theory without anisotropy: their band is 64 meV wide, and the stiffness D of ħω = Dq² is 372 meV Å². That is an exchange stiffness A of 2.0 pJ/m. But the long waves depend too much on distant couplings for that to be given as a value.", "The remaining notes are on the crystal's structure and ground state.", "The crystal lies 63 meV per atom above another structure of this formula, one from Alexandria in space group R-3.", "The magnetic order is undecided, since the lowest states are too close to rank with confidence.", "A distortion to a lower symmetry strains the crystal by up to 1.5%, which is averaged out in the structure that is given.", "Without a U, the gap in r²SCAN of a compound with moments on an open d shell can be several times too narrow.", "The ground state leaves out spin–orbit coupling, which is strong on Rh, and can change or remove the moments, and with them the order and any gap."]}, "run_times": {"this_property": ["r²SCAN single point (16 atoms, 64 k-points, spin-polarised): 6.0 min on 4 vCPUs (Intel Xeon).", "r²SCAN single point (32 atoms, 32 k-points, spin-polarised): 32 s on 16 vCPUs (Intel Xeon).", "r²SCAN single point, 3 runs (16 atoms, 64 k-points, spin-polarised): 34 to 49 s each on 4 vCPUs (Intel Xeon), summing to 2.1 min.", "r²SCAN single point, 5 runs (32 atoms, spin-polarised): from 9 s to 25 s (both of those: 36 k-points) on 16 vCPUs, summing to 87 s.", "UppASD, classical Heisenberg Monte Carlo temperature scan with the model's ground state and spin waves (1 spin and 3 couplings per cell, supercells of some thousands of spins): 22 s on 16 vCPUs (Intel Xeon).", "Together these used 70 vCPU-minutes."]}}